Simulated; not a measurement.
{"formula": "Zn2Fe3VO8", "space_group": "C2/m", "property": "magnetic ground state among collinear orders", "method": {"name": "r²SCAN+U (U = 2.5 eV on Fe and 1 eV on V)", "program": "dft", "known_error": "On oxides and halides with a U in our tests, it told rightly whether a magnet has a net moment or is an antiferromagnet in 158 of 184, missed measured ordered moments by 0.3 μB on average, and gave an order to 10 of 11 that really have none. Its competing phases and elements may have used one too. Put on one zero, their energies agreed within 0.13 meV per atom in nine of ten, but about one magnetic run in fifty ended in another state."}, "notes": ["The moments are spins alone, and a site's is that within a sphere whose radius is about 0.4 of its atom's shortest bond.", "A label such as Fe1 counts that element's sites, in the structure's order.", "In our tests on oxides, the gap in r²SCAN with a U missed measured ones by 0.5 eV on average, and was about as often too wide as too narrow.", "With a U, an order of the d orbitals can distort a crystal far more than it really does."], "caution": "Some of these results are doubtful; see the notes after them.", "structure": {"cell": {"a": 10.323, "b": 5.95, "c": 5.955, "beta": 124.81}, "sites": [["Zn", "4i", 0.3736, 0, 0.1227], ["Fe", "2a", 0, 0, 0], ["Fe", "4f", 0.25, 0.25, 0.5], ["V", "2c", 0, 0, 0.5], ["O", "4i", 0.238, 0, 0.2571], ["O", "4i", 0.2421, 0, 0.7215], ["O", "8j", 0.0087, 0.2288, 0.2628]], "relaxed_in": "r²SCAN+U (U = 2.5 eV on Fe and 1 eV on V)", "starting_structure": "a guess, made by putting other elements into another crystal's structure, and relaxing or resizing it with learned potentials"}, "values": {"magnetic_order": "antiferromagnetic", "kind_of_order_is_decided_in_this_method": false, "net_moment_μB_per_formula_unit": 0.0, "site_moments_μB": {"Fe1": [4.0, -4.0], "Fe2": [3.99, -3.99], "V": [1.48, -1.48], "O1": [0.28, -0.28, 0.1, -0.1], "O3": [0.19, -0.19, 0.0], "O2": [0.18, -0.18]}, "list_of_orders": [{"order": "the ground state's order (spins opposed in none of the Fe2–Fe2 pairs at 2.98 Å, half of the Fe1–V pairs at 2.98 Å and half of the Fe1–Fe2 pairs at 2.99 Å)", "energy_meV_per_magnetic_atom": -39}, {"order": "Fe opposed to V (spins opposed in none of the Fe2–Fe2 pairs at 2.98 Å, all of the Fe1–V pairs at 2.98 Å and none of the Fe1–Fe2 pairs at 2.99 Å)", "energy_meV_per_magnetic_atom": -38}, {"order": "spins opposed in none of the Fe2–Fe2 pairs at 2.98 Å, none of the Fe1–V pairs at 2.98 Å and all of the Fe1–Fe2 pairs at 2.99 Å", "energy_meV_per_magnetic_atom": -29}, {"order": "spins opposed in all of the Fe2–Fe2 pairs at 2.98 Å, all of the Fe1–V pairs at 2.98 Å and half of the Fe1–Fe2 pairs at 2.99 Å", "energy_meV_per_magnetic_atom": -25}, {"order": "parallel spins", "energy_meV_per_magnetic_atom": 0}]}, "ground_state": {"method": "r²SCAN+U", "program": "dft", "energy_above_hull_meV_per_atom": 0}, "notes_on_the_results": {"notes": ["By their coarse meshes of k-points, the list's energies can be several meV off.", "The crystal's structure is within 0.1 Å of space group R-3m.", "The crystal's relaxation began in space group R-3m with 14 atoms in the primitive cell, and didn't keep that symmetry.", "The magnetic order is undecided, since the lowest states are too close to rank with confidence. One of them has a net moment of 13.0 μB per formula unit, and the values are for another. Spins are opposed in half of the Fe1–V pairs at 2.98 Å and in all of the Fe2–V pairs at 2.98 Å.", "This is the lowest state found from 16 collinear starts. The list's distances and energies, per Fe or V atom, are from rougher runs with fewer k-points, on the structure relaxed from parallel spins. With the two compared states relaxed and with the full k-points, this state lies 42 meV per Fe or V atom below parallel spins. The gap depends on the order: in r²SCAN+U and on the same k-points, another state, with a net moment of 13.0 μB per formula unit, has a gap that is 0.40 eV narrower. The list leaves out further states, from −28 up.", "The electrons with a U may settle in several states, and this is the lowest that a search found in this cell. The orbitals with a U have less symmetry than the starting structure, and the atoms were free to follow. A run that starts from free atoms' orbitals, with high parallel spins, ends instead in a metal. That lies 30 meV per atom above the lowest state that a search of the orbitals finds, with both on a starting guess that a learned potential had relaxed and DFT hadn't."]}}